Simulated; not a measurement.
{"film": "amorphous In–Ta oxide (In:Ta = 5:1)", "defect": "one added H", "series": "Added H atoms in amorphous In–Ta oxide (In:Ta = 5:1), from site to site", "method": "Plane-wave PAW DFT in our DFT code, at the one k-point (¼, ¼, ¼) and at the film's own fixed lattice. r²SCAN found the structures, with the middle of a smooth cutoff at 330 eV in the searches and then at 540 eV. HSE06, DD-PBE0 and HISS are single points at those structures, at 510 eV. DD-PBE0 has 1/ε∞ = 0.243 of exact exchange, by the film's calculated ε∞, and HISS is a double range-separated hybrid. An even number of electrons was relaxed without spin, and then tested for a lower magnetic state in r²SCAN, but in the hybrids' single points only at saddles with a narrow gap, and where Ta has about a fifth or more of r²SCAN's highest filled level. \"HSE06, relaxed\" is no single point, but has each structure converged again in HSE06. At each charge DFT relaxed starting structures about the site, and for a full shell that stayed there a learned potential proposed more. The lowest form at the site was taken, which needn't be the lowest in the cell. Where hops were searched, it then settled, step by step, into any lower minimum that it reaches with its electrons kept, either over less than 0.2 eV or, if that minimum is no hop away, by a way no higher than its lowest hop. Values are for the settled form unless they say otherwise. No search was made for single electrons on one or two Ta ions, which r²SCAN may not hold. H was searched throughout one sphere, of radius 3.5 Å about an O, so its forms lie at different places. At +1 it's a hydroxyl. At −1 it was searched as H⁻ on metal, and separately as a hydroxyl beside two electrons that metals trap within 4.2 Å of the H, and a level takes the lower of those in each method unless it says otherwise. That second search mostly began by drawing two metals together as the O between them made way, or by making room for a lone pair on any Sn, Sb or Ge. It had no learned potential, hops or settling, so how fast its form arises is unknown, and charge 0 wasn't started from it. A hop moves an O or H by over 1.5 Å to another site, or changes what an H is bonded to. It keeps any trapped electrons at every minimum and saddle on its way, and in r²SCAN has a barrier back of at least 0.15 eV. Its barrier is r²SCAN's highest saddle over the start, with no zero-point energy or correction for images. Where it has several, those within 0.1 eV of that one were tested too, and some lower ones, as where its prefactor is large. Its rate adds the waiting time over any of them that lengthens the wait by a quarter or more in some method. An untested one may still be the slowest. A rate is along that one way, and counts no time in any minimum but the start. A hop's end may fall further. A single hop may be undone, so these aren't the activation energies of diffusion. Climbing-image nudged elastic bands (NEBs) ran towards the likeliest neighbouring minima. A saddle was sought at each hump, and any that converged was relaxed down both sides, until saddles, or NEBs with no hump, joined the two ends, or a few rounds had run. The lowest hops found are given, with each sort of end in turn. Rates are from harmonic transition-state theory with quantum modes and no thermal expansion, times Skodje and Truhlar's tunnelling factor for a parabolic barrier. A prefactor is one saddle's rate divided by exp(−barrier/kT), so it includes the zero-point energy, which the barrier leaves out. Every method's rate has r²SCAN's prefactor, in which any other mode within 15 cm⁻¹ of zero counts as 15. The modes are the whole cell's, at the lower cutoff. Structures and charges are r²SCAN's. A metal counts as bonded to O and to H within 2.65 and 2.45 Å for In and 2.6 and 2.3 Å for Ta. A bond to O is broken or made if it passes that by 0.15 Å on both sides. Coordinates are in Å from the O, the vacant site, the H or the middle of two H.", "film's_making": "The film is modelled by 6 cubic and periodic cells of 160 atoms, with no surface and no hydrogen of their own. They're fully oxidised (In at +3, Ta at +5), so no cation dopes them, and they have no carriers. A learned potential cooled each from a melt, at 30 K/ps from 1,900 to 700 K, at no pressure. Its cations began mixed at random, and cells so small can't show whether they would separate. r²SCAN relaxed the cells to zero pressure, though a cube keeps a shear stress, mostly of 1 to 2 GPa, and aged them: it put a vacancy (neutral, and +2) or a proton at each O, or a hydride beside each metal atom, relaxed, undid that and relaxed again, and kept forms that were over 0.04 eV lower with no O–O or metal–metal bond. A wider search can still find lower ones. A sputtered or ALD film isn't made so, and its structure may differ.", "known_errors": "A random sample of defects was repeated, across some tens of amorphous oxides of In or Sn with various other cations. At the same structures, 55 r²SCAN barriers differed in VASP by 0.04 eV (root mean square; 5% of their mean). Against the RPA at the same structures, 227 barriers differed by 14% of their mean in r²SCAN, 8% in HSE06, 7% in DD-PBE0 and 18% in HISS (root mean squares). On average r²SCAN's were 7% lower, and HISS's 7% higher. The following tests are of the same methods in amorphous In–Ga–Zn oxides, and not in this film. At 34 sites r²SCAN's search was repeated with twice the effort and another seed. Of their 50 lowest barriers, 37 stayed within 0.05 eV. The rest moved by a median of 24%, and three several-fold, mostly as the defect began in another form. At the full cutoff and with opposite finite differences, 12 hops' r²SCAN prefactors moved by 0.08 of a decade (root mean square; 20%), but the harmonic approximation itself wasn't tested. Converged again in cells eight times as large, in r²SCAN at the lower cutoff, 61 barriers moved by 0.10 eV (root mean square; 12% of their mean), and most where the defect rearranges the film widely. Nine more had saddles whose filled level lay over r²SCAN's conduction edge or within 0.3 eV of it, and at least four of those ionised. Even with their electrons kept at the defect, the nine fell by 25% on average (17% in HSE06 at those structures), and two by over 75%. ", "lab_check": "Nothing that this method gives for defects in this film has been checked against measurements. Against six measured amorphous oxides with Sn or Mg, HSE06's gaps were on average 31% too narrow, and HISS's and DD-PBE0's 12 and 15% off (root mean squares). What follows is of the same method in oxides of In, Ga and Zn alone. We found no measurement of single hops in a film, or of H⁻'s, so only H⁺'s long-range diffusion was tested. For H⁺ in crystalline In₂O₃, HSE06's diffusivity at 450 °C was 6 times the measured one, within our bar of 30 times, but its activation energy was 44% (0.21 eV) too high, which misses our bar of 25%. In amorphous InGaZnO₄, HSE06's diffusivity (a geometric mean of eight cells) was off from four measured ones by a factor of 12 (from the logarithms' root mean square), within the bar of 30, being about 12 times too low at 100 °C and 19 times too high at 400. Its activation energy was 54% (0.44 eV) over the slope through those four, which misses the bar of 25%, and the other methods' were 46 to 68% over. The search was widened after the first comparison, in which HSE06 had a factor of 14 and 61%. The four are from one study, by way of a later paper's figure, of films rich in H whose ratio we took to be 1:1:1, and don't lie on one line: deuterium's slope up to 200 °C is 0.89 eV, and H's from 300 °C is 1.29. In crystalline ZnO, where we set no bar as measured slopes disagree, HSE06's diffusivity at 300 °C was about 85 times two measured ones, which traps may lower. Models of films' anneals and transistors' drift that were built on like calculations have missed their tests against measurements.", "cell": {"atoms": "In50 Ta10 O100", "side_Å": 12.72, "film's_density_g/cm³": 7.25}, "site": "cell 6, site 86, an O that was chosen at random, apart from its cell's others", "charges": [{"charge": "+1", "start": {"hydrogen_is": "a hydroxyl", "hydrogen": [{"nearest_O_Å": 0.973, "next_O_Å": 2.0, "between_those_O_Å": 2.65, "nearest_O's_metals": "In at 2.21 Å (5 O), In at 2.22 Å (6 O), In at 2.34 Å (5 O)", "Bader_charge_e": 0.59}]}, "search": "16 relaxations at neighbouring places, 31 NEBs and 40 saddles", "hops": [{"hop": "the proton moves to another O", "saddles_on_the_way": 2, "at_the_highest": "H turns on its O", "H_moves_Å": [3.17], "film's_change": {"furthest_move": "In by 0.35 Å", "bonds_broken": "1 In–O"}, "saddle": {"its_unstable_mode_moves_most": "H", "hydrogen": [{"nearest_O_Å": 0.964, "next_O_Å": 2.13, "between_those_O_Å": 2.82, "nearest_O's_metals": "In at 2.16 Å (6 O), In at 2.18 Å (5 O)", "Bader_charge_e": 0.56}], "atoms_within_3.5_Å_of_the_moving_H_xyz": "H 0.00 0.00 0.00; O 0.91 0.16 -0.27; O -0.69 -1.53 1.31; O -2.13 1.44 -0.47; In -1.64 1.23 1.65; In 2.20 0.52 1.45; In 1.11 1.26 -2.12; In 0.12 -2.84 -0.13; O -1.61 -1.95 -1.44; O -0.62 0.18 -3.02; O 0.47 2.89 -1.00; In -2.39 -0.05 -1.96; O 0.05 2.24 2.26; O 1.11 -0.33 3.01; O 3.10 -1.20 0.30; O -2.90 -0.48 1.84", "imaginary_wavenumber_cm⁻¹": 129}, "end": {"hydrogen_is": "a hydroxyl", "hydrogen": [{"nearest_O_Å": 0.976, "next_O_Å": 2.17, "between_those_O_Å": 2.67, "nearest_O's_metals": "In at 2.16 Å (6 O), In at 2.17 Å (5 O), In at 2.26 Å (6 O)", "Bader_charge_e": 0.59}]}, "end_over_the_start_eV": {"r²SCAN": 0.15, "HSE06": 0.18, "DD-PBE0": 0.18, "HISS": 0.22, "HSE06, relaxed": 0.17}, "barrier_eV": {"r²SCAN": 0.56, "HSE06": 0.59, "DD-PBE0": 0.59, "HISS": 0.65, "HSE06, relaxed": 0.59}, "barrier's_range_across_methods": {"eV": 0.09, "percent_of_their_mean": 14}, "zero-point_change_eV": -0.04, "rates": {"100 °C": {"prefactor_THz": 10.0, "log10_of_the_rate_per_second": {"r²SCAN": 5.4, "HSE06": 5.1, "DD-PBE0": 5.0, "HISS": 4.2, "HSE06, relaxed": 5.0}, "range_in_decades": 1.2, "H's_rate_over_D's": 1.2}, "250 °C": {"prefactor_THz": 8.9, "log10_of_the_rate_per_second": {"r²SCAN": 7.5, "HSE06": 7.3, "DD-PBE0": 7.2, "HISS": 6.7, "HSE06, relaxed": 7.3}, "range_in_decades": 0.8, "H's_rate_over_D's": 1.1}, "400 °C": {"prefactor_THz": 8.4, "log10_of_the_rate_per_second": {"r²SCAN": 8.7, "HSE06": 8.5, "DD-PBE0": 8.5, "HISS": 8.1, "HSE06, relaxed": 8.5}, "range_in_decades": 0.6, "H's_rate_over_D's": 1.1}}}, {"hop": "the proton moves to another O", "saddles_on_the_way": 1, "H_moves_Å": [3.06], "film's_change": {"furthest_move": "In by 1.39 Å", "move_over_0.5_Å": "2 In and 2 O", "bonds_broken": "7 In–O", "bonds_made": "5 In–O"}, "saddle": {"its_unstable_mode_moves_most": "H", "hydrogen": [{"nearest_O_Å": 0.966, "next_O_Å": 1.94, "between_those_O_Å": 2.6, "nearest_O's_metals": "Ta at 2.02 Å (6 O), In at 2.24 Å (6 O), In at 2.38 Å (5 O)", "Bader_charge_e": 0.58}], "atoms_within_3.5_Å_of_the_moving_H_xyz": "H 0.00 0.00 0.00; O 0.33 -0.80 -0.43; O -1.76 0.75 -0.34; O 0.86 0.34 2.19; In -0.66 1.68 1.60; O 2.07 1.16 -0.70; Ta 1.63 -0.24 -1.86; In -1.93 -1.55 -0.46; O 0.21 0.65 -2.71; In 1.24 -2.48 0.76; O -0.91 -2.51 1.12; O 2.94 -1.22 0.77; O -2.06 0.35 2.55; O 1.65 -2.32 -1.67; In 2.76 0.98 1.57; In -1.54 1.85 -2.32; O 0.33 3.26 0.72", "imaginary_wavenumber_cm⁻¹": 255}, "end": {"hydrogen_is": "a hydroxyl", "hydrogen": [{"nearest_O_Å": 0.998, "next_O_Å": 1.6, "between_those_O_Å": 2.55, "nearest_O's_metals": "In at 2.17 Å (6 O), In at 2.21 Å (6 O), In at 2.21 Å (6 O)", "Bader_charge_e": 0.61}]}, "end_over_the_start_eV": {"r²SCAN": 0.2, "HSE06": 0.12, "DD-PBE0": 0.13, "HISS": 0.07, "HSE06, relaxed": 0.1}, "barrier_eV": {"r²SCAN": 0.8, "HSE06": 0.79, "DD-PBE0": 0.8, "HISS": 0.82, "HSE06, relaxed": 0.76}, "barrier's_range_across_methods": {"eV": 0.06, "percent_of_their_mean": 7}, "zero-point_change_eV": -0.01, "rates": {"100 °C": {"prefactor_THz": 4.8, "log10_of_the_rate_per_second": {"r²SCAN": 1.9, "HSE06": 2.0, "DD-PBE0": 1.9, "HISS": 1.7, "HSE06, relaxed": 2.4}, "range_in_decades": 0.7, "H's_rate_over_D's": 1.4}, "250 °C": {"prefactor_THz": 4.9, "log10_of_the_rate_per_second": {"r²SCAN": 5.0, "HSE06": 5.1, "DD-PBE0": 5.0, "HISS": 4.8, "HSE06, relaxed": 5.4}, "range_in_decades": 0.5, "H's_rate_over_D's": 1.3}, "400 °C": {"prefactor_THz": 4.9, "log10_of_the_rate_per_second": {"r²SCAN": 6.7, "HSE06": 6.8, "DD-PBE0": 6.7, "HISS": 6.6, "HSE06, relaxed": 7.0}, "range_in_decades": 0.4, "H's_rate_over_D's": 1.3}}}, {"hop": "the proton moves to another O", "saddles_on_the_way": 2, "H_moves_Å": [3.13], "film's_change": {"furthest_move": "In by 1.43 Å", "move_over_0.5_Å": "1 In and 2 O", "bonds_broken": "4 In–O", "bonds_made": "3 In–O"}, "saddle": {"its_unstable_mode_moves_most": "H", "hydrogen": [{"nearest_O_Å": 1.229, "next_O_Å": 1.24, "between_those_O_Å": 2.46, "nearest_O's_metals": "In at 2.13 Å (5 O), In at 2.21 Å (5 O), In at 2.25 Å (6 O)", "Bader_charge_e": 0.59}], "atoms_within_3.5_Å_of_the_moving_H_xyz": "H 0.00 0.00 0.00; O 0.95 0.71 0.31; O -0.89 -0.69 -0.50; In -1.77 1.10 -1.26; In 1.94 -1.19 0.87; O 0.38 -0.98 2.23; In 0.50 -1.00 -2.20; O 0.07 1.22 -2.23; In -0.05 1.89 1.77; O 2.10 -1.68 -1.08; O -1.49 2.53 0.35; In 1.84 2.12 -1.20; O -1.61 0.59 2.60; In -2.00 -2.66 -0.55", "imaginary_wavenumber_cm⁻¹": 1003}, "end": {"hydrogen_is": "a hydroxyl", "hydrogen": [{"nearest_O_Å": 1.013, "next_O_Å": 1.54, "between_those_O_Å": 2.55, "nearest_O's_metals": "In at 2.16 Å (6 O), In at 2.20 Å (6 O), In at 2.35 Å (6 O)", "Bader_charge_e": 0.63}]}, "end_over_the_start_eV": {"r²SCAN": -0.34, "HSE06": -0.37, "DD-PBE0": -0.37, "HISS": -0.4, "HSE06, relaxed": -0.38}, "barrier_eV": {"r²SCAN": 0.8, "HSE06": 0.8, "DD-PBE0": 0.81, "HISS": 0.86, "HSE06, relaxed": 0.77}, "barrier's_range_across_methods": {"eV": 0.09, "percent_of_their_mean": 11}, "zero-point_change_eV": -0.12, "other_saddles_that_slow_it": [{"over_r²SCAN's_highest_eV": {"r²SCAN": -0.05, "HSE06": -0.07, "DD-PBE0": -0.08, "HISS": -0.12}, "imaginary_wavenumber_cm⁻¹": 39, "zero-point_change_eV": -0.01, "prefactor_THz": {"100 °C": 28.0, "250 °C": 29.0, "400 °C": 29.0}}], "rates": {"100 °C": {"prefactor_THz": 400.0, "log10_of_the_rate_per_second": {"r²SCAN": 3.2, "HSE06": 3.3, "DD-PBE0": 3.3, "HISS": 2.8, "HSE06, relaxed": 3.8}, "range_in_decades": 1.0, "H's_rate_over_D's": 1.4}, "250 °C": {"prefactor_THz": 150.0, "log10_of_the_rate_per_second": {"r²SCAN": 6.0, "HSE06": 6.1, "DD-PBE0": 6.1, "HISS": 5.7, "HSE06, relaxed": 6.4}, "range_in_decades": 0.7, "H's_rate_over_D's": 1.5}, "400 °C": {"prefactor_THz": 90.0, "log10_of_the_rate_per_second": {"r²SCAN": 7.6, "HSE06": 7.7, "DD-PBE0": 7.6, "HISS": 7.3, "HSE06, relaxed": 7.9}, "range_in_decades": 0.6, "H's_rate_over_D's": 1.5}}, "notes": ["Its rates, and H's over D's (in r²SCAN), count the other saddle given too, while the barrier and the prefactor beside them are those of r²SCAN's highest alone. A height over it is from single points at both saddles, as the search left them, with spin tested only at a narrow gap. Relaxed HSE06 takes HSE06's."]}]}, {"charge": "−1", "start": {"hydrogen_is": "H on metal", "hydrogen": [{"nearest_O_Å": 2.327, "its_metals": "In at 1.73 Å (5 O), Ta at 1.96 Å (4 O)", "Bader_charge_e": -0.46}]}, "search": "22 relaxations at neighbouring places, 15 NEBs and 22 saddles", "ionising": "It can give electrons to the conduction band, as it becomes a hydroxyl. In r²SCAN the lowest such way found has its top 0.80 eV over the start. That is only an upper bound, and has no rate, since the band lies well over its true edge at this k-point. That way is lower than any hop that was found at this charge, so in r²SCAN it would probably ionise first.", "hops": [{"hop": "H moves among the metals", "saddles_on_the_way": 2, "H_moves_Å": [2.84], "film's_change": {"furthest_move": "O by 1.57 Å", "move_over_0.5_Å": "4 O", "bonds_broken": "3 In–O", "bonds_made": "2 In–O and 1 Ta–O"}, "saddle": {"its_unstable_mode_moves_most": "H", "hydrogen": [{"nearest_O_Å": 2.131, "its_metals": "Ta at 1.76 Å (5 O), In at 2.37 Å (6 O)", "Bader_charge_e": -0.45}], "atoms_within_3.5_Å_of_the_moving_H_xyz": "H 0.00 0.00 0.00; Ta -0.28 0.07 1.73; O -0.94 -0.94 -1.67; O -1.83 0.81 0.79; O 1.69 -0.40 1.29; In -1.64 0.99 -1.39; O 2.05 -0.68 -1.27; O 1.36 2.14 0.15; O -0.31 -2.00 1.73; Ta 2.71 0.78 -0.03; Ta 0.59 -1.75 -2.31; In -1.63 -2.56 -0.02; O 0.43 -3.04 -0.75; O 0.23 1.62 2.72; In 1.67 -2.72 0.89; O -0.45 2.69 -1.90", "imaginary_wavenumber_cm⁻¹": 115}, "end": {"hydrogen_is": "H on metal", "hydrogen": [{"nearest_O_Å": 2.149, "its_metals": "Ta at 1.82 Å (5 O), In at 2.09 Å (6 O)", "Bader_charge_e": -0.48}]}, "end_over_the_start_eV": {"r²SCAN": 0.71, "HSE06": 0.78, "DD-PBE0": 0.77, "HISS": 0.87, "HSE06, relaxed": 0.77}, "barrier_eV": {"r²SCAN": 0.95, "HSE06": 1.0, "DD-PBE0": 0.99, "HISS": 1.06, "HSE06, relaxed": 0.99}, "barrier's_range_across_methods": {"eV": 0.11, "percent_of_their_mean": 11}, "zero-point_change_eV": -0.03, "rates": {"100 °C": {"prefactor_THz": 27.0, "log10_of_the_rate_per_second": {"r²SCAN": 0.5, "HSE06": -0.1, "DD-PBE0": 0.0, "HISS": -0.9, "HSE06, relaxed": 0.0}, "range_in_decades": 1.5, "H's_rate_over_D's": 1.0}, "250 °C": {"prefactor_THz": 24.0, "log10_of_the_rate_per_second": {"r²SCAN": 4.2, "HSE06": 3.7, "DD-PBE0": 3.8, "HISS": 3.2, "HSE06, relaxed": 3.8}, "range_in_decades": 1.0, "H's_rate_over_D's": 1.0}, "400 °C": {"prefactor_THz": 24.0, "log10_of_the_rate_per_second": {"r²SCAN": 6.2, "HSE06": 5.9, "DD-PBE0": 5.9, "HISS": 5.4, "HSE06, relaxed": 5.9}, "range_in_decades": 0.8, "H's_rate_over_D's": 1.0}}}, {"hop": "H moves among the metals", "saddles_on_the_way": 2, "H_moves_Å": [3.96], "film's_change": {"furthest_move": "O by 1.43 Å", "move_over_0.5_Å": "2 O", "bonds_broken": "1 In–O", "bonds_made": "2 In–O and 1 Ta–O"}, "saddle": {"its_unstable_mode_moves_most": "H", "hydrogen": [{"nearest_O_Å": 2.025, "its_metals": "In at 1.67 Å (4 O), In at 2.05 Å (5 O)", "Bader_charge_e": -0.35}], "atoms_within_3.5_Å_of_the_moving_H_xyz": "H 0.00 0.00 0.00; In -1.41 0.19 -0.88; O 0.55 0.70 1.82; In 1.99 -0.11 0.48; O 1.67 -0.60 -1.51; O -0.01 1.74 -2.00; O -1.84 -1.91 -0.34; O 1.78 -2.24 0.65; O 1.96 2.26 0.43; O -2.86 0.85 0.52; Ta 0.32 2.70 1.47; Ta 1.39 0.82 -2.81; O -0.94 3.28 0.20; O -2.06 -0.36 -2.76", "imaginary_wavenumber_cm⁻¹": 123}, "end": {"hydrogen_is": "H on metal", "hydrogen": [{"nearest_O_Å": 2.14, "its_metals": "In at 1.84 Å (5 O), In at 2.10 Å (5 O)", "Bader_charge_e": -0.4}]}, "end_over_the_start_eV": {"r²SCAN": 0.53, "HSE06": 0.6, "DD-PBE0": 0.59, "HISS": 0.69, "HSE06, relaxed": 0.59}, "barrier_eV": {"r²SCAN": 1.14, "HSE06": 1.06, "DD-PBE0": 1.06, "HISS": 1.06, "HSE06, relaxed": 0.97}, "barrier's_range_across_methods": {"eV": 0.17, "percent_of_their_mean": 16}, "zero-point_change_eV": -0.03, "rates": {"100 °C": {"prefactor_THz": 140.0, "log10_of_the_rate_per_second": {"r²SCAN": -1.3, "HSE06": -0.2, "DD-PBE0": -0.2, "HISS": -0.1, "HSE06, relaxed": 1.0}, "range_in_decades": 2.3, "H's_rate_over_D's": 1.3}, "250 °C": {"prefactor_THz": 130.0, "log10_of_the_rate_per_second": {"r²SCAN": 3.1, "HSE06": 3.9, "DD-PBE0": 3.9, "HISS": 3.9, "HSE06, relaxed": 4.7}, "range_in_decades": 1.7, "H's_rate_over_D's": 1.2}, "400 °C": {"prefactor_THz": 120.0, "log10_of_the_rate_per_second": {"r²SCAN": 5.5, "HSE06": 6.2, "DD-PBE0": 6.2, "HISS": 6.2, "HSE06, relaxed": 6.8}, "range_in_decades": 1.3, "H's_rate_over_D's": 1.2}}}]}], "note_on_the_runs": "A run of rough relaxations has up to four, with the time of all and the steps of the longest.", "run_times": ["rough r²SCAN relaxations of a search, in our DFT code, 10 runs (161 atoms): 289 to 1,083 s each on 4 vCPUs (AMD EPYC, Intel Xeon).", "rough r²SCAN bands, with their saddles and descents, in our DFT code, 46 runs (161 atoms): 236 to 8,667 s each on 4 vCPUs (AMD EPYC, AMD EPYC 9755, Intel Xeon).", "r²SCAN saddle search and single point, in our DFT code, 6 runs (161 atoms): 381 to 771 s each on 8 vCPUs (AMD EPYC 9755, Intel Xeon).", "single points in HSE06, DD-PBE0, HISS, with the search for lower states, in our DFT code, 10 runs (161 atoms): 43 to 89 s each on one H100.", "HSE06 saddle search and single point, in our DFT code, 5 runs (161 atoms): 35 to 53 s each on one H100.", "r²SCAN relaxation and single point, in our DFT code, 5 runs (161 atoms): 348 to 501 s each on 8 vCPUs (AMD EPYC, AMD EPYC 9755, Intel Xeon).", "HSE06 relaxation and single point, in our DFT code, 5 runs (161 atoms): 24 to 31 s each on one H100.", "the whole cell's rough r²SCAN force constants, by finite differences, in our DFT code, 8 runs (161 atoms): 176 to 210 s each on one H100.", "single points in r²SCAN, HSE06, DD-PBE0, HISS, with the search for lower states, in our DFT code, 2 runs (161 atoms): 48 to 57 s each on one H100."]}